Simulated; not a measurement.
{"material": "Pnma Ir₂Si(001) on Immm V₃B₄(001)", "family": "joints between two conductors", "design": {"substrate": "V3B4", "film": "Ir2Si", "fit": 1}, "method": "One abrupt interface between two stoichiometric slabs in vacuum, at 0 K, with the film strained to the substrate. Indices are on the axes of each space group's standard setting. Each crystal was relaxed beforehand in r²SCAN+rVV10 in VASP. The learned potential PET-MAD ranked its faces and endings, and with D3 chose the arrangement, and but for magnetic metals and some other magnets set the film's thinning and inner displacements and each slab's far face, which DFT holds as they are. r²SCAN+rVV10 in our DFT code (PAW, 480 eV, dipole correction) relaxed up to 6 Å on each side of the interface, and the same atoms of each slab alone, for up to three pairs of endings. The values are those of the pair with the highest work of separation less the cost of its two cuts, which is the potential's less what the bare slabs gain in DFT.", "check_against_measurements": {"summary": "The works were compared with published values for 30 pairs. The 6 pairs of solid elements, whose values rest on estimated surface energies, were 0.27 J/m² off (root mean square), but the 24 of a metal on a carbide, nitride or boride, mostly measured as liquid drops and then raised by 28% (the median by which the solid metals' calculated surface energies exceed their liquids' measured surface tensions), were 1.3 J/m² too high on average, and their differences hardly beat predicting none (1.15 against 1.26 J/m²). The work functions of 41 faces, nearly all of elements, were 0.31 eV off, and 0.11 eV too low on average. Works between other compounds, and the distance, are unchecked. About a fifth of the library was added after this comparison: most of its magnets, ordered alloys and semimetals, every crystal of over 24 atoms, and those with Pr, Nd or a noble gas.", "properties": {"work of separation": {"bar": "missed, with an error in a change of 1.18 J/m², against a bar of 0.45 and 1.44 for predicting no change", "least_change_taken_as_resolved": "1.45 J/m²"}, "contact potential": {"bar": "missed, with an error in a change of 0.41 eV, against a bar of 0.30 and 0.82 for predicting no change", "least_change_taken_as_resolved": "0.45 eV"}}}, "warnings": ["Nothing tests how far the two crystals would react in time, or whether this interface could be grown. Other faces, endings or oxygen contents can give very different values."], "substrate": {"formula": "V3B4", "space_group": "Immm", "lattice_lengths_A": [2.967, 3.022, 13.148], "face": "(001)", "cells_in_the_ending": 1, "outer_planes_before_relaxing": "V, B at 0.7 Å, B at 1.6 Å, V at 2.5 Å", "on_the_relaxed_bare_face": "each element's outermost atom lies at a depth of 0.0 Å for V and 0.6 Å for B", "bare_work_function_eV": 4.07}, "film": {"formula": "Ir2Si", "space_group": "Pnma", "lattice_lengths_A": [5.265, 3.976, 7.646], "face": "(001)", "cells_in_the_ending": 1, "outer_planes_before_relaxing": "IrSi, Ir at 1.0 Å, Ir at 1.7 Å, IrSi at 2.6 Å", "on_the_relaxed_bare_face": "each element's outermost atom lies at a depth of 0.0 Å for Ir and 0.1 Å for Si", "note": "The lattice lengths are the unstrained crystal's, and the bare levels the strained film's.", "bare_work_function_eV": 5.17}, "fit": "3 cells of Ir₂Si(001) on 7 of V₃B₄(001), with [110] along [120], in 62.8 Å² and 170 atoms; the film is strained by +3.8% and −3.8% in the plane and +0.4% along its normal", "values": {"work_of_separation_J_per_m2": 4.81, "shortest_distance_across_A": 2.25, "contact_potential_eV": 1.1}, "standard_errors": {}, "definitions": {"work_of_separation_J_per_m2": "The energy to part the interface into two relaxed slabs, with the film still strained.", "shortest_distance_across_A": "The shortest distance between an atom of the substrate and one of the film.", "contact_potential_eV": "The film's work function less the substrate's, on the bare faces that join."}, "search": ["the learned potential PET-MAD, with D3's dispersion, relaxed 32 placings, and has a work of separation of 5.09 J/m² for this one", "V₃B₄ ends, before relaxing and in one cell of its face, in V, B at 0.7 Å, B at 1.6 Å, V at 2.5 Å", "Ir₂Si ends, before relaxing and in one cell of its face, in IrSi, Ir at 1.0 Å, Ir at 1.7 Å, IrSi at 2.6 Å"], "other_endings": [], "bonding": "shortest distance across 2.25 Å (Ir–V, the film's atom first); contacts within 1.17 times their covalent radii and 0.7 Å of both atoms' shortest: Ir–V 23.9 per nm² at 2.25–3.43 Å, Ir–B 3.2 per nm² at 2.27–2.28 Å, Si–V 11.2 per nm² at 2.43–2.84 Å", "structure": {"cell_A": [[2.967, 6.044, 0.0], [-8.901, 3.022, 0.0], [0.0, 0.0, 40.32]], "symbols": "V B B V B B V V B B V B B V V B B V B B V V B B V B B V V B B V B B V V B B V B B V V B B V B B V V B B V B B V V B B V B B V V B B V B B V V B B V B B V V B B V B B V V B B V B B V V B B V B B V Ir Si Ir Ir Si Ir Ir Si Ir Ir Si Ir Ir Si Ir Ir Si Ir Ir Si Ir Ir Si Ir Ir Si Ir Ir Si Ir Ir Si Ir Ir Si Ir Ir Si Ir Ir Si Ir Ir Si Ir Ir Si Ir Ir Si Ir Ir Si Ir Ir Si Ir Ir Si Ir Ir Si Ir Ir Si Ir Ir Si Ir Ir Si Ir", "substrate_atoms": 98, "positions_from_the_learned_potential_A": [[-5.93, 4.53, 6.66], [-4.45, 3.02, 7.18], [-5.93, 3.02, 8.15], [-4.45, 4.53, 9.05], [-5.93, 3.02, 9.88], [-4.45, 3.02, 10.81], [-2.97, 4.53, 11.48], [-4.45, 6.04, 13.12], [-2.96, 4.52, 13.77], [-4.45, 4.52, 14.68], [-5.94, 3.02, 15.54], [-4.46, 4.49, 16.38], [-3.0, 4.49, 17.29], [-4.54, 2.99, 18.0], [-5.93, 7.55, 6.66], [-4.45, 6.04, 7.18], [-5.93, 6.04, 8.15], [-4.45, 7.55, 9.05], [-5.93, 6.04, 9.88], [-4.45, 6.04, 10.81], [-2.97, 7.55, 11.48], [-7.42, 3.02, 13.12], [-2.96, 7.55, 13.77], [-4.45, 7.56, 14.68], [-5.94, 6.06, 15.53], [-4.45, 7.57, 16.39], [-2.99, 7.53, 17.23], [-4.44, 5.99, 17.9], [-2.97, 4.53, 6.66], [-1.48, 3.02, 7.18], [-2.97, 3.02, 8.15], [-1.48, 4.53, 9.05], [-2.97, 3.02, 9.88], [-1.48, 3.02, 10.81], [-0.0, 4.53, 11.48], [-1.48, 6.04, 13.12], [0.0, 4.53, 13.79], [-1.48, 4.52, 14.72], [-2.96, 3.0, 15.58], [-1.49, 4.52, 16.46], [-0.01, 4.56, 17.39], [-1.57, 3.04, 18.12], [-2.97, 7.55, 6.66], [-1.48, 6.04, 7.18], [-2.97, 6.04, 8.15], [-1.48, 7.55, 9.05], [-2.97, 6.04, 9.88], [-1.48, 6.04, 10.81], [-2.97, 1.51, 11.48], [-4.45, 3.02, 13.12], [-2.96, 1.5, 13.79], [-1.48, 7.54, 14.71], [-2.97, 6.03, 15.52], [-1.48, 7.52, 16.43], [-2.99, 1.48, 17.42], [-1.65, 6.04, 18.01], [0.0, 1.51, 6.66], [-7.42, 3.02, 7.18], [-5.93, 9.06, 8.15], [-7.42, 4.53, 9.05], [-5.93, 9.06, 9.88], [-7.42, 3.02, 10.81], [-5.93, 4.53, 11.48], [-7.42, 6.04, 13.12], [-5.94, 4.53, 13.77], [-7.43, 4.54, 14.72], [0.01, 0.02, 15.58], [-7.42, 4.56, 16.45], [-5.93, 4.55, 17.26], [-7.32, 3.01, 18.01], [0.0, 4.53, 6.66], [-7.42, 6.04, 7.18], [0.0, 3.02, 8.15], [1.48, 4.53, 9.05], [-0.0, 3.02, 9.88], [1.48, 3.02, 10.81], [-5.93, 7.55, 11.48], [1.48, 6.04, 13.12], [-5.94, 7.57, 13.77], [1.48, 4.55, 14.72], [0.0, 3.04, 15.62], [1.49, 4.58, 16.47], [-5.88, 7.6, 17.27], [-7.27, 6.13, 18.05], [-2.97, 1.51, 6.66], [1.49, 6.04, 7.18], [0.0, 6.04, 8.15], [-1.48, 1.51, 9.05], [-0.0, 6.04, 9.88], [1.48, 6.04, 10.81], [-0.0, 1.51, 11.48], [-1.48, 3.02, 13.12], [-0.01, 1.52, 13.79], [-1.48, 1.51, 14.75], [0.01, 6.04, 15.62], [-1.48, 1.51, 16.52], [0.04, 1.56, 17.43], [1.61, 6.03, 18.18], [1.93, 6.0, 33.66], [-1.44, 2.33, 33.56], [0.27, 3.99, 32.94], [-0.27, 6.56, 32.2], [1.92, 5.95, 31.32], [-1.59, 2.57, 31.12], [0.07, 4.71, 30.06], [-3.44, 1.35, 29.86], [-1.24, 0.76, 29.05], [-1.75, 3.28, 28.33], [-0.0, 4.89, 27.55], [-3.39, 1.18, 27.38], [1.86, 6.11, 26.22], [-1.54, 2.4, 26.03], [0.21, 4.01, 25.26], [-0.28, 6.53, 24.52], [1.93, 5.92, 23.75], [-1.64, 2.58, 23.54], [-0.02, 4.72, 22.47], [-3.5, 1.4, 22.17], [-1.32, 0.69, 21.49], [-1.74, 3.34, 20.73], [-0.25, 4.85, 19.71], [-3.22, 1.31, 19.65], [-2.03, 4.99, 33.66], [-2.43, 7.37, 33.56], [-3.68, 2.99, 32.94], [-4.23, 5.56, 32.2], [-2.04, 4.94, 31.32], [-2.57, 7.61, 31.12], [-3.89, 3.7, 30.06], [-4.43, 6.39, 29.86], [-2.23, 5.8, 29.05], [-5.71, 2.28, 28.33], [-3.96, 3.88, 27.55], [-4.38, 6.22, 27.38], [-2.1, 5.1, 26.22], [-2.53, 7.44, 26.03], [-3.75, 3.0, 25.26], [-4.26, 5.51, 24.58], [-2.08, 4.96, 23.69], [-2.55, 7.63, 23.56], [-3.92, 3.75, 22.42], [-4.4, 6.35, 22.43], [-2.23, 5.92, 21.27], [-5.62, 2.5, 20.26], [-3.83, 4.24, 20.02], [-4.54, 6.61, 20.06], [-5.98, 3.98, 33.66], [-6.39, 6.36, 33.56], [-4.67, 8.02, 32.94], [0.72, 1.53, 32.2], [-6.0, 3.93, 31.32], [-6.53, 6.6, 31.12], [-7.84, 2.7, 30.06], [0.52, 2.36, 29.86], [-6.19, 4.79, 29.05], [-6.7, 7.31, 28.33], [-7.91, 2.88, 27.55], [0.56, 2.19, 27.38], [-6.06, 4.1, 26.22], [-6.49, 6.43, 26.03], [-4.73, 8.04, 25.26], [0.69, 1.5, 24.5], [-6.03, 3.95, 23.67], [-6.58, 6.6, 23.5], [-7.8, 2.67, 22.49], [0.47, 2.39, 22.16], [-6.24, 4.8, 21.32], [1.79, 4.19, 20.53], [-5.35, 8.81, 20.23], [0.28, 1.93, 19.65]], "relaxed_positions_A": [[-5.93, 4.53, 6.66], [-4.45, 3.02, 7.18], [-5.93, 3.02, 8.15], [-4.45, 4.53, 9.05], [-5.93, 3.02, 9.88], [-4.45, 3.02, 10.81], [-2.97, 4.53, 11.48], [-4.45, 6.04, 13.12], [-2.96, 4.52, 13.78], [-4.45, 4.52, 14.7], [-5.94, 3.02, 15.57], [-4.46, 4.48, 16.41], [-3.0, 4.48, 17.32], [-4.55, 2.99, 18.04], [-5.93, 7.55, 6.66], [-4.45, 6.04, 7.18], [-5.93, 6.04, 8.15], [-4.45, 7.55, 9.05], [-5.93, 6.04, 9.88], [-4.45, 6.04, 10.81], [-2.97, 7.55, 11.48], [-7.42, 3.02, 13.12], [-2.96, 7.55, 13.78], [-4.45, 7.56, 14.7], [-5.94, 6.06, 15.56], [-4.45, 7.57, 16.43], [-2.98, 7.52, 17.27], [-4.44, 5.98, 17.94], [-2.97, 4.53, 6.66], [-1.48, 3.02, 7.18], [-2.97, 3.02, 8.15], [-1.48, 4.53, 9.05], [-2.97, 3.02, 9.88], [-1.48, 3.02, 10.81], [0.0, 4.53, 11.48], [-1.48, 6.04, 13.12], [0.0, 4.53, 13.8], [-1.48, 4.52, 14.73], [-2.96, 2.99, 15.58], [-1.49, 4.51, 16.47], [-0.01, 4.56, 17.41], [-1.58, 3.05, 18.12], [-2.97, 7.55, 6.66], [-1.48, 6.04, 7.18], [-2.97, 6.04, 8.15], [-1.48, 7.55, 9.05], [-2.97, 6.04, 9.88], [-1.48, 6.04, 10.81], [-2.97, 1.51, 11.48], [-4.45, 3.02, 13.12], [-2.96, 1.51, 13.8], [-1.48, 7.55, 14.72], [-2.96, 6.03, 15.54], [-1.48, 7.53, 16.45], [-2.98, 1.48, 17.43], [-1.62, 6.03, 17.99], [0.0, 1.51, 6.66], [-7.42, 3.02, 7.18], [-5.93, 9.06, 8.15], [-7.42, 4.53, 9.05], [-5.93, 9.06, 9.88], [-7.42, 3.02, 10.81], [-5.93, 4.53, 11.48], [-7.42, 6.04, 13.12], [-5.94, 4.53, 13.78], [-7.42, 4.54, 14.73], [0.0, 0.02, 15.59], [-7.42, 4.56, 16.47], [-5.93, 4.55, 17.3], [-7.3, 3.02, 18.06], [0.0, 4.53, 6.66], [-7.42, 6.04, 7.18], [0.0, 3.02, 8.15], [1.48, 4.53, 9.05], [-0.0, 3.02, 9.88], [1.48, 3.02, 10.81], [-5.93, 7.55, 11.48], [1.48, 6.04, 13.12], [-5.94, 7.57, 13.79], [1.48, 4.55, 14.74], [0.01, 3.02, 15.63], [1.49, 4.58, 16.48], [-5.89, 7.61, 17.31], [-7.27, 6.12, 18.07], [-2.97, 1.51, 6.66], [1.49, 6.04, 7.18], [0.0, 6.04, 8.15], [-1.48, 1.51, 9.05], [-0.0, 6.04, 9.88], [1.48, 6.04, 10.81], [0.0, 1.51, 11.48], [-1.48, 3.02, 13.12], [-0.0, 1.52, 13.8], [-1.48, 1.51, 14.76], [0.01, 6.05, 15.62], [-1.48, 1.51, 16.53], [0.03, 1.56, 17.46], [1.59, 6.04, 18.18], [1.89, 6.0, 33.73], [-1.48, 2.34, 33.64], [0.23, 4.0, 33.02], [-0.31, 6.57, 32.28], [1.87, 5.95, 31.4], [-1.63, 2.58, 31.2], [0.03, 4.72, 30.13], [-3.48, 1.36, 29.94], [-1.29, 0.77, 29.12], [-1.79, 3.29, 28.41], [-0.04, 4.9, 27.63], [-3.44, 1.19, 27.45], [1.81, 6.12, 26.29], [-1.58, 2.41, 26.11], [0.17, 4.01, 25.33], [-0.32, 6.53, 24.57], [1.9, 5.94, 23.81], [-1.67, 2.6, 23.61], [-0.02, 4.72, 22.49], [-3.52, 1.4, 22.21], [-1.33, 0.72, 21.53], [-1.81, 3.34, 20.76], [-0.3, 4.87, 19.78], [-3.28, 1.29, 19.68], [-2.07, 5.0, 33.73], [-2.47, 7.37, 33.64], [-3.73, 2.99, 33.02], [-4.27, 5.56, 32.28], [-2.08, 4.95, 31.4], [-2.62, 7.61, 31.2], [-3.93, 3.71, 30.13], [-4.47, 6.4, 29.94], [-2.28, 5.8, 29.12], [-5.75, 2.28, 28.41], [-4.0, 3.89, 27.63], [-4.43, 6.22, 27.45], [-2.14, 5.11, 26.29], [-2.57, 7.45, 26.11], [-3.79, 3.01, 25.33], [-4.28, 5.52, 24.64], [-2.08, 4.96, 23.76], [-2.58, 7.65, 23.61], [-3.95, 3.74, 22.48], [-4.46, 6.35, 22.49], [-2.28, 5.92, 21.37], [-5.66, 2.5, 20.42], [-3.93, 4.25, 20.08], [-4.54, 6.62, 20.1], [-6.03, 3.99, 33.73], [-6.43, 6.36, 33.64], [-4.72, 8.03, 33.02], [0.68, 1.53, 32.28], [-6.04, 3.94, 31.4], [-6.57, 6.61, 31.2], [-7.89, 2.7, 30.13], [0.47, 2.37, 29.94], [-6.23, 4.8, 29.12], [-6.74, 7.32, 28.41], [-7.96, 2.88, 27.63], [0.52, 2.2, 27.45], [-6.1, 4.1, 26.29], [-6.53, 6.44, 26.11], [-4.78, 8.04, 25.33], [0.66, 1.51, 24.55], [-6.06, 3.95, 23.76], [-6.6, 6.64, 23.61], [-7.82, 2.67, 22.51], [0.44, 2.38, 22.22], [-6.25, 4.84, 21.42], [1.77, 4.21, 20.53], [-5.38, 8.83, 20.24], [0.25, 1.96, 19.68]], "largest_force_eV_per_A": 0.079}, "run_times": ["structure search with the learned potential PET-MAD and D3 (170 atoms): 293 s on 16 vCPUs (AMD EPYC).", "r²SCAN+rVV10 relaxation of a slab in our DFT code, 3 runs (72 to 170 atoms): 44 to 465 s each on 16 vCPUs (AMD EPYC).", "r²SCAN+rVV10 single point of a slab in our DFT code (170 atoms): 245 s on 60 vCPUs (AMD EPYC).", "r²SCAN+rVV10 single point of a slab in our DFT code, 2 runs (72 to 98 atoms): 103 to 130 s each on 16 vCPUs (AMD EPYC)."]}